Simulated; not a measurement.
{"film": "amorphous In–W oxide (In:W = 5:1)", "defect": "one added H", "series": "Added H atoms in amorphous In–W oxide (In:W = 5:1), from site to site", "method": "Plane-wave PAW DFT in our DFT code, at the one k-point (¼, ¼, ¼) and at the film's own fixed lattice. r²SCAN found the structures, with the middle of a smooth cutoff at 330 eV in the searches and then at 540 eV. HSE06, DD-PBE0 and HISS are single points at those structures, at 510 eV. DD-PBE0 has 1/ε∞ = 0.258 of exact exchange, by the film's calculated ε∞, and HISS is a double range-separated hybrid. An even number of electrons was relaxed without spin, and then tested for a lower magnetic state in r²SCAN, but in the hybrids' single points only at saddles with a narrow gap, and where W has about a fifth or more of r²SCAN's highest filled level. \"HSE06, relaxed\" is no single point, but has each structure converged again in HSE06. At each charge DFT relaxed starting structures about the site, and for a full shell that stayed there a learned potential proposed more. The lowest form at the site was taken, which needn't be the lowest in the cell. Where hops were searched, it then settled, step by step, into any lower minimum that it reaches with its electrons kept, either over less than 0.2 eV or, if that minimum is no hop away, by a way no higher than its lowest hop. Values are for the settled form unless they say otherwise. No search was made for single electrons on one or two W ions, which r²SCAN may not hold. H was searched throughout one sphere, of radius 3.5 Å about an O, so its forms lie at different places. At +1 it's a hydroxyl. At −1 it was searched as H⁻ on metal, and separately as a hydroxyl beside two electrons that metals trap within 4.2 Å of the H, and a level takes the lower of those in each method unless it says otherwise. That second search mostly began by drawing two metals together as the O between them made way, or by making room for a lone pair on any Sn, Sb or Ge. It had no learned potential, hops or settling, so how fast its form arises is unknown, and charge 0 wasn't started from it. A hop moves an O or H by over 1.5 Å to another site, or changes what an H is bonded to. It keeps any trapped electrons at every minimum and saddle on its way, and in r²SCAN has a barrier back of at least 0.15 eV. Its barrier is r²SCAN's highest saddle over the start, with no zero-point energy or correction for images. Where it has several, those within 0.1 eV of that one were tested too, and some lower ones, as where its prefactor is large. Its rate adds the waiting time over any of them that lengthens the wait by a quarter or more in some method. An untested one may still be the slowest. A rate is along that one way, and counts no time in any minimum but the start. A hop's end may fall further. A single hop may be undone, so these aren't the activation energies of diffusion. Climbing-image nudged elastic bands (NEBs) ran towards the likeliest neighbouring minima. A saddle was sought at each hump, and any that converged was relaxed down both sides, until saddles, or NEBs with no hump, joined the two ends, or a few rounds had run. The lowest hops found are given, with each sort of end in turn. Rates are from harmonic transition-state theory with quantum modes and no thermal expansion, times Skodje and Truhlar's tunnelling factor for a parabolic barrier. A prefactor is one saddle's rate divided by exp(−barrier/kT), so it includes the zero-point energy, which the barrier leaves out. Every method's rate has r²SCAN's prefactor, in which any other mode within 15 cm⁻¹ of zero counts as 15. The modes are the whole cell's, at the lower cutoff. Structures and charges are r²SCAN's. A metal counts as bonded to O and to H within 2.65 and 2.45 Å for In and 2.55 and 2.25 Å for W. A bond to O is broken or made if it passes that by 0.15 Å on both sides. Coordinates are in Å from the O, the vacant site, the H or the middle of two H.", "film's_making": "The film is modelled by 6 cubic and periodic cells of 165 atoms, with no surface and no hydrogen of their own. They're fully oxidised (In at +3, W at +6), so no cation dopes them, and they have no carriers. A learned potential cooled each from a melt, at 30 K/ps from 1,900 to 700 K, at no pressure. Its cations began mixed at random, and cells so small can't show whether they would separate. r²SCAN relaxed the cells to zero pressure, though a cube keeps a shear stress, mostly of 1 to 2 GPa, and aged them: it put a vacancy (neutral, and +2) or a proton at each O, or a hydride beside each metal atom, relaxed, undid that and relaxed again, and kept forms that were over 0.04 eV lower with no O–O or metal–metal bond. A wider search can still find lower ones. A sputtered or ALD film isn't made so, and its structure may differ.", "known_errors": "A random sample of defects was repeated, across some tens of amorphous oxides of In or Sn with various other cations. At the same structures, 55 r²SCAN barriers differed in VASP by 0.04 eV (root mean square; 5% of their mean). Against the RPA at the same structures, 227 barriers differed by 14% of their mean in r²SCAN, 8% in HSE06, 7% in DD-PBE0 and 18% in HISS (root mean squares). On average r²SCAN's were 7% lower, and HISS's 7% higher. The following tests are of the same methods in amorphous In–Ga–Zn oxides, and not in this film. At 34 sites r²SCAN's search was repeated with twice the effort and another seed. Of their 50 lowest barriers, 37 stayed within 0.05 eV. The rest moved by a median of 24%, and three several-fold, mostly as the defect began in another form. At the full cutoff and with opposite finite differences, 12 hops' r²SCAN prefactors moved by 0.08 of a decade (root mean square; 20%), but the harmonic approximation itself wasn't tested. Converged again in cells eight times as large, in r²SCAN at the lower cutoff, 61 barriers moved by 0.10 eV (root mean square; 12% of their mean), and most where the defect rearranges the film widely. Nine more had saddles whose filled level lay over r²SCAN's conduction edge or within 0.3 eV of it, and at least four of those ionised. Even with their electrons kept at the defect, the nine fell by 25% on average (17% in HSE06 at those structures), and two by over 75%. ", "lab_check": "Nothing that this method gives for defects in this film has been checked against measurements. Against six measured amorphous oxides with Sn or Mg, HSE06's gaps were on average 31% too narrow, and HISS's and DD-PBE0's 12 and 15% off (root mean squares). What follows is of the same method in oxides of In, Ga and Zn alone. We found no measurement of single hops in a film, or of H⁻'s, so only H⁺'s long-range diffusion was tested. For H⁺ in crystalline In₂O₃, HSE06's diffusivity at 450 °C was 6 times the measured one, within our bar of 30 times, but its activation energy was 44% (0.21 eV) too high, which misses our bar of 25%. In amorphous InGaZnO₄, HSE06's diffusivity (a geometric mean of eight cells) was off from four measured ones by a factor of 12 (from the logarithms' root mean square), within the bar of 30, being about 12 times too low at 100 °C and 19 times too high at 400. Its activation energy was 54% (0.44 eV) over the slope through those four, which misses the bar of 25%, and the other methods' were 46 to 68% over. The search was widened after the first comparison, in which HSE06 had a factor of 14 and 61%. The four are from one study, by way of a later paper's figure, of films rich in H whose ratio we took to be 1:1:1, and don't lie on one line: deuterium's slope up to 200 °C is 0.89 eV, and H's from 300 °C is 1.29. In crystalline ZnO, where we set no bar as measured slopes disagree, HSE06's diffusivity at 300 °C was about 85 times two measured ones, which traps may lower. Models of films' anneals and transistors' drift that were built on like calculations have missed their tests against measurements.", "cell": {"atoms": "In50 W10 O105", "side_Å": 13.17, "film's_density_g/cm³": 6.73}, "site": "cell 5, site 138, an O that was chosen at random, apart from its cell's others", "charges": [{"charge": "+1", "start": {"hydrogen_is": "a hydroxyl", "hydrogen": [{"nearest_O_Å": 0.975, "next_O_Å": 1.98, "between_those_O_Å": 2.9, "nearest_O's_metals": "In at 2.14 Å (6 O), In at 2.27 Å (6 O), In at 2.30 Å (6 O)", "Bader_charge_e": 0.61}]}, "search": "17 relaxations at neighbouring places, 29 NEBs and 37 saddles", "hops": [{"hop": "the proton moves to another O", "saddles_on_the_way": 2, "H_moves_Å": [2.32], "film's_change": {"furthest_move": "O by 0.38 Å"}, "saddle": {"its_unstable_mode_moves_most": "H", "hydrogen": [{"nearest_O_Å": 1.206, "next_O_Å": 1.22, "between_those_O_Å": 2.35, "nearest_O's_metals": "W at 1.96 Å (6 O), In at 2.07 Å (4 O)", "Bader_charge_e": 0.63}], "atoms_within_3.5_Å_of_the_moving_H_xyz": "H 0.00 0.00 0.00; O 0.53 1.05 0.28; O -0.63 -0.70 -0.77; W -0.30 1.69 -1.37; O 1.31 0.74 -2.13; O 2.28 -1.25 0.63; O -2.57 -0.44 0.97; In 0.87 -2.65 -0.17; O -1.78 2.13 -0.43; O -0.24 -2.37 1.55; In 0.63 1.64 2.26; W -2.25 -1.81 -0.18; In -0.11 -1.11 -2.89; In 2.92 -0.46 -1.25; O -1.17 1.03 -2.85; O 1.69 -2.02 -2.11; O -1.06 -3.09 -1.11", "imaginary_wavenumber_cm⁻¹": 966}, "end": {"hydrogen_is": "a hydroxyl", "hydrogen": [{"nearest_O_Å": 0.972, "next_O_Å": 2.29, "between_those_O_Å": 2.76, "nearest_O's_metals": "W at 2.18 Å (5 O), W at 2.35 Å (6 O), In at 2.36 Å (6 O)", "Bader_charge_e": 0.6}]}, "end_over_the_start_eV": {"r²SCAN": 0.89, "HSE06": 0.9, "DD-PBE0": 0.9, "HISS": 0.98, "HSE06, relaxed": 0.88}, "barrier_eV": {"r²SCAN": 1.22, "HSE06": 1.17, "DD-PBE0": 1.18, "HISS": 1.23, "HSE06, relaxed": 1.15}, "barrier's_range_across_methods": {"eV": 0.08, "percent_of_their_mean": 7}, "zero-point_change_eV": -0.1, "rates": {"100 °C": {"prefactor_THz": 830.0, "log10_of_the_rate_per_second": {"r²SCAN": -1.6, "HSE06": -0.9, "DD-PBE0": -1.0, "HISS": -1.7, "HSE06, relaxed": -0.6}, "range_in_decades": 1.1, "H's_rate_over_D's": 4.9}, "250 °C": {"prefactor_THz": 280.0, "log10_of_the_rate_per_second": {"r²SCAN": 2.7, "HSE06": 3.2, "DD-PBE0": 3.1, "HISS": 2.6, "HSE06, relaxed": 3.4}, "range_in_decades": 0.8, "H's_rate_over_D's": 3.0}, "400 °C": {"prefactor_THz": 160.0, "log10_of_the_rate_per_second": {"r²SCAN": 5.0, "HSE06": 5.4, "DD-PBE0": 5.4, "HISS": 5.0, "HSE06, relaxed": 5.6}, "range_in_decades": 0.6, "H's_rate_over_D's": 2.4}}}, {"hop": "the proton moves to another O", "saddles_on_the_way": 2, "at_the_highest": "H turns on its O", "H_moves_Å": [3.09], "film's_change": {"furthest_move": "In by 0.46 Å", "bonds_broken": "2 In–O"}, "saddle": {"its_unstable_mode_moves_most": "H", "hydrogen": [{"nearest_O_Å": 0.966, "next_O_Å": 1.98, "between_those_O_Å": 2.79, "nearest_O's_metals": "In at 2.08 Å (5 O), In at 2.25 Å (6 O)", "Bader_charge_e": 0.54}], "atoms_within_3.5_Å_of_the_moving_H_xyz": "H 0.00 0.00 0.00; O -0.69 -0.27 0.62; O 1.18 -0.76 -1.39; In -0.13 0.78 -2.01; O 0.65 2.06 -0.39; In 0.84 -1.15 1.71; In -2.29 -1.41 -0.49; O 2.65 -0.09 0.88; O -1.46 -0.83 -2.37; O -1.01 -2.97 -0.87; O -2.10 2.62 -0.14; In 0.26 -2.28 -2.46; O 1.01 -3.15 1.01; In 2.91 1.89 -0.35", "imaginary_wavenumber_cm⁻¹": 594}, "end": {"hydrogen_is": "a hydroxyl", "hydrogen": [{"nearest_O_Å": 0.98, "next_O_Å": 1.82, "between_those_O_Å": 2.63, "nearest_O's_metals": "In at 2.13 Å (6 O), In at 2.21 Å (5 O), In at 2.37 Å (6 O)", "Bader_charge_e": 0.57}]}, "end_over_the_start_eV": {"r²SCAN": 0.76, "HSE06": 0.74, "DD-PBE0": 0.75, "HISS": 0.76, "HSE06, relaxed": 0.72}, "barrier_eV": {"r²SCAN": 1.25, "HSE06": 1.2, "DD-PBE0": 1.2, "HISS": 1.18, "HSE06, relaxed": 1.17}, "barrier's_range_across_methods": {"eV": 0.08, "percent_of_their_mean": 7}, "zero-point_change_eV": 0.0, "rates": {"100 °C": {"prefactor_THz": 7.3, "log10_of_the_rate_per_second": {"r²SCAN": -4.1, "HSE06": -3.3, "DD-PBE0": -3.3, "HISS": -3.1, "HSE06, relaxed": -3.0}, "range_in_decades": 1.1, "H's_rate_over_D's": 1.4}, "250 °C": {"prefactor_THz": 7.5, "log10_of_the_rate_per_second": {"r²SCAN": 0.8, "HSE06": 1.4, "DD-PBE0": 1.3, "HISS": 1.5, "HSE06, relaxed": 1.6}, "range_in_decades": 0.8, "H's_rate_over_D's": 1.4}, "400 °C": {"prefactor_THz": 7.7, "log10_of_the_rate_per_second": {"r²SCAN": 3.5, "HSE06": 3.9, "DD-PBE0": 3.9, "HISS": 4.0, "HSE06, relaxed": 4.1}, "range_in_decades": 0.6, "H's_rate_over_D's": 1.3}}}, {"hop": "the proton moves to another O", "saddles_on_the_way": 1, "H_moves_Å": [3.57], "film's_change": {"furthest_move": "O by 0.84 Å", "move_over_0.5_Å": "1 O"}, "saddle": {"its_unstable_mode_moves_most": "H", "hydrogen": [{"nearest_O_Å": 0.984, "next_O_Å": 1.87, "between_those_O_Å": 2.61, "nearest_O's_metals": "In at 2.13 Å (6 O), In at 2.18 Å (6 O), In at 2.45 Å (6 O)", "Bader_charge_e": 0.6}], "atoms_within_3.5_Å_of_the_moving_H_xyz": "H 0.00 0.00 0.00; O -0.96 -0.18 -0.12; O 1.17 0.95 -1.11; O 1.44 -0.40 1.62; In -0.25 -0.32 -2.17; In -0.43 0.55 2.16; In 2.83 0.18 -0.14; In -2.37 -1.42 0.89; O 0.52 2.45 1.72; O -0.89 -1.61 2.49; O 0.55 -3.07 -0.18; O 1.07 -1.86 -2.38; In 0.89 -2.60 1.81; O -2.54 0.57 2.06; O -1.74 1.57 -2.52", "imaginary_wavenumber_cm⁻¹": 383}, "end": {"hydrogen_is": "a hydroxyl", "hydrogen": [{"nearest_O_Å": 1.014, "next_O_Å": 1.57, "between_those_O_Å": 2.59, "nearest_O's_metals": "In at 2.09 Å (6 O), In at 2.12 Å (6 O), In at 2.37 Å (6 O)", "Bader_charge_e": 0.62}]}, "end_over_the_start_eV": {"r²SCAN": 0.8, "HSE06": 0.81, "DD-PBE0": 0.81, "HISS": 0.86, "HSE06, relaxed": 0.79}, "barrier_eV": {"r²SCAN": 1.27, "HSE06": 1.26, "DD-PBE0": 1.26, "HISS": 1.31, "HSE06, relaxed": 1.25}, "barrier's_range_across_methods": {"eV": 0.06, "percent_of_their_mean": 5}, "zero-point_change_eV": -0.02, "rates": {"100 °C": {"prefactor_THz": 12.0, "log10_of_the_rate_per_second": {"r²SCAN": -4.0, "HSE06": -3.9, "DD-PBE0": -3.9, "HISS": -4.5, "HSE06, relaxed": -3.8}, "range_in_decades": 0.8, "H's_rate_over_D's": 1.5}, "250 °C": {"prefactor_THz": 12.0, "log10_of_the_rate_per_second": {"r²SCAN": 0.8, "HSE06": 1.0, "DD-PBE0": 0.9, "HISS": 0.5, "HSE06, relaxed": 1.1}, "range_in_decades": 0.6, "H's_rate_over_D's": 1.4}, "400 °C": {"prefactor_THz": 11.0, "log10_of_the_rate_per_second": {"r²SCAN": 3.6, "HSE06": 3.6, "DD-PBE0": 3.6, "HISS": 3.3, "HSE06, relaxed": 3.7}, "range_in_decades": 0.4, "H's_rate_over_D's": 1.4}}}]}, {"charge": "−1", "start": {"hydrogen_is": "H on metal", "hydrogen": [{"nearest_O_Å": 2.497, "its_metals": "In at 1.69 Å (3 O)", "Bader_charge_e": -0.27}]}, "search": "43 relaxations at neighbouring places, 22 NEBs and 23 saddles", "hops": [{"hop": "from H on metal to a hydroxyl", "saddles_on_the_way": 1, "H_moves_Å": [1.83], "film's_change": {"furthest_move": "In by 0.55 Å", "move_over_0.5_Å": "1 In", "bonds_broken": "2 In–O"}, "saddle": {"its_unstable_mode_moves_most": "H", "hydrogen": [{"nearest_O_Å": 1.557, "its_metals": "In at 1.80 Å (4 O)", "Bader_charge_e": -0.03}], "atoms_within_3.5_Å_of_the_moving_H_xyz": "H 0.00 0.00 0.00; O -0.61 0.41 -1.37; In 0.39 -0.21 1.75; In -1.23 -1.69 -1.52; O -0.67 2.48 0.69; O 2.37 -0.60 -1.14; In 1.08 0.25 -2.62; In -2.12 2.02 -0.77; O -1.57 -0.75 2.72; O 2.85 -0.09 1.65; O -3.30 0.40 -0.04; O -2.24 -2.45 0.09; O 0.29 -1.75 -2.97", "imaginary_wavenumber_cm⁻¹": 534}, "end": {"hydrogen_is": "a hydroxyl", "hydrogen": [{"nearest_O_Å": 0.979, "next_O_Å": 2.3, "between_those_O_Å": 2.88, "nearest_O's_metals": "In at 2.19 Å (6 O), In at 2.33 Å (5 O), In at 2.50 Å (6 O)", "Bader_charge_e": 0.54}], "trapped_electrons": {"of_the_highest_filled_level": "In with 3 O has 35% (and gains 0.98 e)"}}, "end_over_the_start_eV": {"r²SCAN": -0.54, "HSE06": -0.61, "DD-PBE0": -0.59, "HISS": -0.43, "HSE06, relaxed": -0.6}, "barrier_eV": {"r²SCAN": 0.32, "HSE06": 0.39, "DD-PBE0": 0.41, "HISS": 0.55, "HSE06, relaxed": 0.41}, "barrier's_range_across_methods": {"eV": 0.23, "percent_of_their_mean": 55}, "zero-point_change_eV": -0.08, "rates": {"100 °C": {"prefactor_THz": 140.0, "log10_of_the_rate_per_second": {"r²SCAN": 9.8, "HSE06": 8.8, "DD-PBE0": 8.6, "HISS": 6.7, "HSE06, relaxed": 8.6}, "range_in_decades": 3.1, "H's_rate_over_D's": 1.8}, "250 °C": {"prefactor_THz": 78.0, "log10_of_the_rate_per_second": {"r²SCAN": 10.8, "HSE06": 10.1, "DD-PBE0": 9.9, "HISS": 8.6, "HSE06, relaxed": 9.9}, "range_in_decades": 2.2, "H's_rate_over_D's": 1.6}, "400 °C": {"prefactor_THz": 58.0, "log10_of_the_rate_per_second": {"r²SCAN": 11.4, "HSE06": 10.8, "DD-PBE0": 10.7, "HISS": 9.6, "HSE06, relaxed": 10.7}, "range_in_decades": 1.7, "H's_rate_over_D's": 1.4}}}, {"hop": "H moves among the metals", "saddles_on_the_way": 1, "at_the_highest": "a rearrangement on the way", "H_moves_Å": [1.6], "film's_change": {"furthest_move": "O by 1.17 Å", "move_over_0.5_Å": "5 O and 1 In", "bonds_broken": "4 In–O", "bonds_made": "5 In–O"}, "saddle": {"its_unstable_mode_moves_most": "O", "hydrogen": [{"nearest_O_Å": 2.581, "its_metals": "In at 1.74 Å (4 O), In at 2.23 Å (4 O)", "Bader_charge_e": -0.35}], "moving_O's_metals": "In at 2.03 Å (5 O), In at 2.03 Å (5 O)", "atoms_within_3.5_Å_of_the_moving_O_xyz": "O 0.00 0.00 0.00; In 0.23 1.26 1.57; In -1.32 -0.15 -1.54; H 1.41 -0.13 -2.18; O -1.73 -2.08 -0.54; In -0.37 -2.55 1.00; O 1.95 2.23 0.34; In 2.07 1.40 -1.66; O -1.44 0.91 2.76; O 1.54 -2.35 1.69; O -0.87 -1.65 2.81; O 2.03 0.54 2.70; O -0.61 -1.49 -3.03", "imaginary_wavenumber_cm⁻¹": 104}, "end": {"hydrogen_is": "H on metal", "hydrogen": [{"nearest_O_Å": 2.438, "its_metals": "In at 1.77 Å (4 O), In at 2.17 Å (5 O)", "Bader_charge_e": -0.41}]}, "end_over_the_start_eV": {"r²SCAN": 0.18, "HSE06": 0.19, "DD-PBE0": 0.19, "HISS": 0.21, "HSE06, relaxed": 0.2}, "barrier_eV": {"r²SCAN": 0.37, "HSE06": 0.4, "DD-PBE0": 0.4, "HISS": 0.48, "HSE06, relaxed": 0.4}, "barrier's_range_across_methods": {"eV": 0.12, "percent_of_their_mean": 28}, "zero-point_change_eV": -0.01, "rates": {"100 °C": {"prefactor_THz": 3.2, "log10_of_the_rate_per_second": {"r²SCAN": 7.5, "HSE06": 7.1, "DD-PBE0": 7.0, "HISS": 6.0, "HSE06, relaxed": 7.1}, "range_in_decades": 1.6, "H's_rate_over_D's": 1.0}, "250 °C": {"prefactor_THz": 3.1, "log10_of_the_rate_per_second": {"r²SCAN": 8.9, "HSE06": 8.6, "DD-PBE0": 8.6, "HISS": 7.8, "HSE06, relaxed": 8.6}, "range_in_decades": 1.1, "H's_rate_over_D's": 1.0}, "400 °C": {"prefactor_THz": 3.0, "log10_of_the_rate_per_second": {"r²SCAN": 9.7, "HSE06": 9.5, "DD-PBE0": 9.5, "HISS": 8.9, "HSE06, relaxed": 9.5}, "range_in_decades": 0.9, "H's_rate_over_D's": 1.0}}}]}], "note_on_the_runs": "A run of rough relaxations has up to four, with the time of all and the steps of the longest.", "run_times": ["rough r²SCAN relaxations of a search, in our DFT code, 17 runs (166 atoms): 145 to 2,514 s each on 4 vCPUs (AMD EPYC, Intel Xeon).", "rough r²SCAN bands, with their saddles and descents, in our DFT code, 51 runs (166 atoms): 272 to 5,288 s each on 4 vCPUs (AMD EPYC, AMD EPYC 9755, Intel Xeon).", "r²SCAN saddle search and single point, in our DFT code, 5 runs (166 atoms): 314 to 871 s each on 8 vCPUs (AMD EPYC, Intel Xeon).", "single points in HSE06, DD-PBE0, HISS, with the search for lower states, in our DFT code, 10 runs (166 atoms): 43 to 51 s each on one H100.", "HSE06 saddle search and single point, in our DFT code, 5 runs (166 atoms): 37 to 70 s each on one H100.", "r²SCAN relaxation and single point, in our DFT code, 5 runs (166 atoms): 265 to 704 s each on 8 vCPUs (AMD EPYC, Intel Xeon).", "HSE06 relaxation and single point, in our DFT code, 5 runs (166 atoms): 24 to 27 s each on one H100.", "the whole cell's rough r²SCAN force constants, by finite differences, in our DFT code, 7 runs (166 atoms): 164 to 205 s each on one H100."]}